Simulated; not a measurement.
{"formula": "Ca4AuSnN2", "space_group": "Amm2", "property": "relaxed structure and formation energy", "method": {"name": "r²SCAN", "program": "dft", "known_error": "On compounds other than oxides and halides in our tests, it missed measured formation enthalpies by 0.06 eV per atom and volumes by 1.6% on average. Its competing phases and elements may have used any of our builds. Put on one zero, their energies agreed within 0.13 meV per atom in nine of ten, but about one magnetic run in fifty ended in another state."}, "notes": ["A learned potential took the relaxation's first steps, and DFT finished it. No distortion of lower symmetry was looked for, except any that an order of spins or orbitals brings, so the crystal may be unstable against one.", "The values with spin–orbit coupling rest on a further run, with no atom moved. All the others leave it out.", "The hull is built from a list of measured and predicted phases of these elements, in the same method. Most of those were relaxed by a learned potential and then loosely by DFT, which in a few left the potential's cell as it was.", "In our tests the cohesive energies of 22 transition metals missed by 0.4 eV per atom on average, and a compound carries its elements' errors in proportion.", "The states at the Fermi level are averaged over about 0.1 eV.", "A label such as Ca1 counts that element's sites, in the structure's order.", "The formation energy is relative to fcc Ca, fcc Au, grey Sn and N₂ molecules.", "Our list of phases has no other structure of this formula, so none was compared."], "values": {"formation_energy_eV_per_atom": -0.878, "energy_above_hull_meV_per_atom": 37, "cohesive_energy_eV_per_atom": 3.95, "band_gap_eV": 0.0, "states_at_fermi_level_per_eV_per_atom": 0.21, "unenhanced_sommerfeld_coefficient_mJ_per_K2_per_mol_of_atoms": 0.5, "density_g_per_cm3": 4.99, "volume_Å3_per_atom": 20.97, "magnetic_order": "none", "formation_energy_with_spin_orbit_eV_per_atom": -0.877, "band_gap_with_spin_orbit_eV": 0.0, "states_at_fermi_level_with_spin_orbit_per_eV_per_atom": 0.21, "dimensions_of_bonding": 3, "is_polar": true, "nearest_neighbours_Å": {"Ca–N": 2.38, "Au–Sn": 2.73}, "neighbours": {"Ca1 and Ca4": "4 N at 2.40 to 2.50 Å [CaN₄, with angles of 94 to 163°]", "Ca2": "2 N at 2.39 Å (96° apart), 1 Ca at 3.22 Å, 2 Au at 3.27 Å and 4 Sn at 3.42 Å", "Ca3": "2 N at 2.38 Å (96° apart), 1 Ca at 3.24 Å, 2 Sn at 3.32 Å and 4 Au at 3.45 Å", "Au": "2 Sn at 2.73 Å (129° apart), 6 Ca (2 at 3.27 and 4 at 3.45 Å) and 2 Au at 3.54 Å", "Sn": "2 Au at 2.73 Å (129° apart), 7 Ca (2 at 3.32, 4 at 3.42 and 1 at 3.55 Å) and 2 Sn at 3.54 Å", "N1 and N2": "6 Ca at 2.38 to 2.50 Å [NCa₆ octahedron, angles 84 to 96°]"}, "lowest_mixture_of_other_formulas": [{"formula": "Ca2AuN", "space_group": "Cmcm", "share_of_atoms": 0.4, "formation_energy_eV_per_atom": -0.92, "structure_is_from": "the Materials Project"}, {"formula": "Ca7Sn3N2", "space_group": "Cmmm", "share_of_atoms": 0.3, "formation_energy_eV_per_atom": -0.953, "structure_is_from": "Alexandria"}, {"formula": "Ca4SnN4", "space_group": "P-1", "share_of_atoms": 0.225, "formation_energy_eV_per_atom": -0.89, "structure_is_from": "the Materials Project"}, {"formula": "CaAuSn", "space_group": "Pnma", "share_of_atoms": 0.075, "formation_energy_eV_per_atom": -0.802, "structure_is_from": "the Materials Project"}], "energy_above_that_mixture_meV_per_atom": 37}, "structure": {"cell": {"a": 4.931, "b": 3.543, "c": 19.208}, "sites": [["Ca", "2a", 0, 0, 0], ["Ca", "2a", 0, 0, 0.1676], ["Ca", "2b", 0.5, 0, 0.3959], ["Ca", "2b", 0.5, 0, 0.5648], ["Au", "2a", 0, 0, 0.8105], ["Sn", "2b", 0.5, 0, 0.7498], ["N", "2a", 0, 0, 0.5843], ["N", "2b", 0.5, 0, 0.9785]], "relaxed_in": "r²SCAN", "before_relaxation": {"source": "a calculated one from the Open Quantum Materials Database", "space_group": "Amm2", "cell": {"a": 4.951, "b": 3.535, "c": 19.279}, "sites": [["Ca", "2a", 0, 0, 0], ["Ca", "2a", 0, 0, 0.1683], ["Ca", "2b", 0.5, 0, 0.3964], ["Ca", "2b", 0.5, 0, 0.5656], ["Au", "2a", 0, 0, 0.8138], ["Sn", "2b", 0.5, 0, 0.7497], ["N", "2a", 0, 0, 0.5849], ["N", "2b", 0.5, 0, 0.979]]}}, "notes_on_the_results": {"notes": ["Through their 4 N, Ca1 and Ca4 each share edges with 5 Ca, and corners with 10 Ca (Ca–N–Ca 94 to 180°). Through their 2 N, Ca2 and Ca3 each share an edge with 1 Ca, and corners with 8 Ca (Ca–N–Ca 96 to 180°). That count leaves out Au and Sn.", "No moments survive from a start with parallel spins."]}, "run_times": {"relaxation_and_ground_state": ["The learned potential PET-MAD, first guess at the structure, which DFT may not use (8 atoms): 13 s on 4 vCPUs (AMD EPYC).", "r²SCAN single point, 4 runs (8 atoms): from 14 s (200 k-points, light settings) to 49 s (560 k-points) on 4 vCPUs, summing to 2.0 min.", "r²SCAN relaxation, 2 runs (8 atoms): 14 s (288 k-points, 5 steps) and 23 s (560 k-points, 6 steps) on 16 vCPUs (AMD EPYC).", "r²SCAN single point with band energies (8 atoms, 336 k-points, bands at 239 k-points): 15 s on 16 vCPUs (AMD EPYC).", "r²SCAN single point with density of states (8 atoms, 120 k-points, 960-point k-mesh for the density of states): 37 s on 4 vCPUs (AMD EPYC).", "r²SCAN+SOC single point with density of states (8 atoms, 120 k-points, 960-point k-mesh for the density of states): 40 s on 16 vCPUs (AMD EPYC).", "Together these used 36 vCPU-minutes."]}}